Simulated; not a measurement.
{"formula": "NaAuTe", "space_group": "P6_3/mmc", "property": "Seebeck coefficient against doping and temperature", "of": {"carriers": "electrons"}, "method": {"name": "Boltzmann equation at a constant relaxation time, on r²SCAN's bands with spin–orbit coupling and without rVV10", "program": "The DFT code and BoltzTraP2 26.3.1", "known_error": "In our tests on six undoped semimetals at 300 K, it had the wrong sign in four, and missed the measured coefficients by 9 to 177 μV/K. In later tests with the DFT code on ScAs and WSi₂, whose bands overlap by over 1 eV, it had the right signs, and missed their small coefficients by up to 7 μV/K. Our only test on a doped crystal whose bands overlap by over 0.1 eV in r²SCAN was Cu₃SbSe₄, which is really a semiconductor, and there it missed measured coefficients by up to 340 μV/K. Our checks add no k-points between the lines that a note describes, so a value can occasionally be off by several times what they show, above all where many bands cross near an edge, as in a supercell. The valence and conduction bands come so close near the Fermi level that the interpolation may not follow them, which our checks wouldn't show. That can put the mean conductivities about 10% off, the first set's mean coefficients about 10% or 10 μV/K, whichever is more, and the other values perhaps further."}, "notes": ["Each mass is that of one parabolic band with as many electrons and the same conductivity or Seebeck coefficient. Those are of the electrons alone, and count the undoped crystal's own among them.", "While one sign of carrier conducts, the coefficient depends on how the relaxation time changes with energy, and not on its length. The second set of values has scattering in proportion to the density of states, which in doped crystals missed measurements by more, nearly always falling short, and sometimes had the wrong sign. Among undoped semimetals it had the measured sign in CoSi, NbP, NbAs, TaAs and ScAs, but on r²SCAN's bands not in Fe₂VAl.", "Doping only moves the Fermi level in the static crystal's bands, which is crude at 10²¹ per cm³. Phonon drag and polarons are left out, and whether the crystal can be so doped or so heated isn't calculated."], "caution": "Some of these results are doubtful; see the notes after them.", "structure": {"cell": {"a": 4.651, "c": 8.244}, "sites": [["Na", "2a", 0, 0, 0], ["Au", "2c", "1/3", "2/3", 0.25], ["Te", "2d", "1/3", "2/3", 0.75]], "relaxed_in": "r²SCAN+rVV10", "starting_structure": "a measured one from the Crystallography Open Database"}, "values": {"net_doping_per_cm3": [1e+18, 1e+19, 1e+20, 1e+21], "seebeck_coefficient_microvolt_per_K": {"300 K": [-17, -29, -35, null], "600 K": [-41, -47, -62, null], "900 K": [-45, -49, -70, null]}, "seebeck_coefficient_with_scattering_by_density_of_states_microvolt_per_K": {"300 K": [-105, -104, -4, null], "600 K": [-92, -88, -31, null], "900 K": [-80, -77, -46, null]}, "seebeck_coefficient_by_axis_microvolt_per_K": {"a": {"300 K": [-19, -30, -36, null], "600 K": [-43, -49, -63, null], "900 K": [-47, -51, -71, null]}, "c": {"300 K": [59, 49, -12, null], "600 K": [66, 59, -4, null], "900 K": [71, 67, 21, null]}}, "conductivity_over_relaxation_time_1e18_per_ohm_m_s": {"300 K": [8.9, 9.2, 23, null], "600 K": [13, 14, 23, null], "900 K": [18, 18, 25, null]}, "conductivity_over_relaxation_time_by_axis_1e18_per_ohm_m_s": {"a": {"300 K": [13, 14, 34, null], "600 K": [19, 20, 34, null], "900 K": [26, 27, 37, null]}, "c": {"300 K": [0.53, 0.5, 0.62, null], "600 K": [0.69, 0.66, 0.61, null], "900 K": [0.81, 0.79, 0.68, null]}}, "undoped_seebeck_coefficient_microvolt_per_K": {"300 K": -16, "600 K": -40, "900 K": -44}, "undoped_seebeck_coefficient_with_scattering_by_density_of_states_microvolt_per_K": {"300 K": -104, "600 K": -92, "900 K": -80}, "undoped_seebeck_coefficient_by_axis_microvolt_per_K": {"a": {"300 K": -18, "600 K": -42, "900 K": -46}, "c": {"300 K": 61, "600 K": 66, "900 K": 71}}, "undoped_conductivity_over_relaxation_time_1e18_per_ohm_m_s": {"300 K": 8.9, "600 K": 13, "900 K": 18}, "undoped_conductivity_over_relaxation_time_by_axis_1e18_per_ohm_m_s": {"a": {"300 K": 13, "600 K": 19, "900 K": 26}, "c": {"300 K": 0.54, "600 K": 0.69, "900 K": 0.81}}, "undoped_carriers_of_each_sign_per_cm3": {"300 K": 2.4e+19, "600 K": 4e+19, "900 K": 6e+19}, "fermi_level_above_the_conduction_band_bottom_eV": {"300 K": [0.1, 0.11, 0.25, null], "600 K": [0.12, 0.13, 0.24, null], "900 K": [0.14, 0.15, 0.25, null]}, "conductivity_mass_in_electron_masses": {"300 K": [0.12, 0.12, 0.12, null], "600 K": [0.12, 0.12, 0.13, null], "900 K": [0.13, 0.13, 0.14, null]}, "seebeck_mass_in_electron_masses": {"300 K": [0.38, 0.38, 0.26, null], "600 K": [0.32, 0.31, 0.27, null], "900 K": [0.29, 0.29, 0.27, null]}, "highest_power_factor_over_relaxation_time_1e10_W_per_m_K2_s": {"300 K": 4.0, "600 K": 9.0, "900 K": 13}, "doping_at_that_power_factor_per_cm3": {"300 K": 6e+19, "600 K": 1e+20, "900 K": 2e+20}, "seebeck_coefficient_at_that_power_factor_microvolt_per_K": {"300 K": -52, "600 K": -62, "900 K": -67}, "overlap_of_these_bands_eV": 0.11}, "ground_state": {"method": "r²SCAN+rVV10", "program": "dft", "energy_above_hull_meV_per_atom": 19, "magnetic_order": "none"}, "notes_on_the_results": {"notes": ["The undoped crystal's own electrons and holes change the coefficient by 10 μV/K or more up to 10¹⁹ per cm³ at 300 K, up to 10²⁰ at 600 K and up to 10²⁰ at 900 K, and the second set's often at heavier doping and lower temperature too. Those values hang on the overlap, and on giving electrons and holes the same relaxation time. r²SCAN can close a real gap.", "The bands have an overlap of 0.11 eV, against an overlap of 0.13 eV without spin–orbit coupling. A narrow gap or an overlap can change much with the method, and these results with it.", "Within 0.3 eV of their bottom, the conduction bands have minima at a point near k = (0, 0, 0.33) (2 valleys). Here k is in the reciprocal axes of the conventional cell. Valleys with a barrier of under 15 meV between them count as one. Where two bands cross, the interpolation can make the crossing look like a valley.", "The sums count the calculated bands' states within 1.2 eV of the band edges, with BoltzTraP2's limit on the Fermi function's argument (fd._FD_XMAX) set to 60. For the second set, our script finds the mean squared velocity at each energy in bins of 0.005 meV, on up to eight randomly shifted k-meshes.", "BoltzTraP2 interpolated the bands from 238 k-points that symmetry leaves distinct, and misses further points near the edges by about 2 meV. The crystal's lattice planes lie up to 8.2 Å apart, so each k-point near a band edge was put on a line of 20 across the zone, at right angles to those planes. As a check, the sums were repeated with lines of half as many, and with a Fourier series that is smoother from one line to the next, and on a coarser mesh of the interpolated bands, each time with other random shifts. That changes the given tables of Seebeck coefficients and conductivities by 2% or less, with a coefficient's size taken as at least 86 μV/K and at most 500.", "If the real crystal has a gap, even HSE06 may leave it too narrow or closed, since the structure was relaxed without one, which can move the bonds that set it.", "The undoped values hang on the overlap, and the coefficient above all on the assumption that electrons and holes have the same relaxation time.", "A null Seebeck coefficient at one doping is where the Fermi level would lie over 0.5 eV beyond the overlap, which wasn't calculated.", "The values without an axis are for grains of all orientations side by side. It can conduct under 5% as well along c as it does at best, so the coefficient there is of little use, and a few carriers of the other sign can set it.", "The highest power factor is sought among the dopings of 10¹⁷ to 10²¹ per cm³ that give the coefficient the carriers' own sign, and leave the Fermi level within 0.5 eV of the overlap. At 300, 600 and 900 K its coefficient is under 100 μV/K in size, so the carriers' own conduction of heat would leave a poor thermoelectric.", "The remaining notes are on the crystal's structure and ground state.", "The ground state's bands, in r²SCAN+rVV10, touch or overlap only slightly, and that functional can close a real gap."]}, "run_times": {"this_property": ["r²SCAN single point, 2 runs (6 atoms): 6 s (75 k-points) and 10 s (320 k-points) on 4 vCPUs (Intel Xeon).", "r²SCAN single point with band energies, 4 runs (6 atoms, 196 k-points): from 9 s (bands at 20 k-points) to 19 s (bands at 91 k-points) on 4 vCPUs (Intel Xeon), summing to 61 s.", "r²SCAN single point with band energies, 2 runs (6 atoms, 196 k-points, bands at 383 k-points): 8 s each on 16 vCPUs (Intel Xeon).", "r²SCAN+SOC single point with band energies, 4 runs (6 atoms, 196 k-points): from 6 s (bands at 30 k-points) to 16 s (bands at 80 k-points) on 16 vCPUs, summing to 47 s.", "r²SCAN+SOC single point with band energies (6 atoms, 196 k-points, bands at 50 k-points): 55 s on 4 vCPUs (Intel Xeon).", "BoltzTraP2, band interpolation and Boltzmann transport, 4 runs (6 atoms, 6 bands): from 16 s to 38 s (both of those: 238 irreducible k-points) on 4 vCPUs (AMD EPYC), summing to 1.7 min.", "BoltzTraP2, band interpolation and search for valleys (6 atoms, 6 bands, 194 irreducible k-points): 12 s on 4 vCPUs (AMD EPYC).", "Together these used 33 vCPU-minutes."]}}